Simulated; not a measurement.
{"molecule": "Ge(vinyl)4", "what": "How tetravinylgermane ionises, takes up an electron and breaks into ions, in the gas", "formula": "C8H12Ge", "ligands": {"vinyl": "vinyl"}, "about": "Each species is calculated as one molecule in vacuum, in its lowest form found. Molecules are chosen to fill series, and some have never been made.", "series": ["The ions of M(vinyl)4, in the gas", "The ions of GeX4, in the gas", "The ions of GeH₄₋ₙ(vinyl)ₙ, in the gas", "The ions of GeMe₄₋ₙ(vinyl)ₙ, in the gas", "The ions of Ge(vinyl)ₙ, in the gas", "Ions by the loss of vinyl from M(vinyl)4, in the gas", "Ions by the loss of X from GeX4, in the gas", "Ions by the loss of vinyl from Ge(vinyl)ₙ, in the gas"], "method": {"program": "PySCF 2.15.1, with density fitting. Our own code converges most of its orbitals, by direct minimisation, moves the atoms, and does some of its sums in a faster order.", "structures": "Relaxed in ωB97X-D3(BJ) and def2-TZVP (def2-SVP on C and H past 12 atoms), with core potentials beyond Kr, and with diffuse s and p functions for an anion. Differences of its forces gave the harmonic vibrations. Hirshfeld's charges and spins rest on spherical, spin-restricted Hartree–Fock atoms in their ground configurations, with fractional fillings.", "search": "A neutral's shapes, conformers and spins were searched with the learned potential OrbMol-v2, and then with DFT. Each ion was relaxed in its likely spins, first in def2-SVP, from the neutral's structure, from forms that the potential proposed and, with up to 8 atoms, from stretched and bent ones. It's the lowest form that any start reached, even if its bonds changed. Other isomers weren't searched for, and may lie lower.", "energies": "Differences of single points on those structures, with all electrons and scalar relativity (X2C), in x2c-TZVPPall with diffuse s, p and d functions (on H, x2c-TZVPall with a diffuse s). Each electronic state is the lowest found in ωB97X-D3(BJ), and the other methods start from it. Open shells are unrestricted, and so is a singlet where that was found to lower it. The main method is ωB97M-V, whose VV10 term is added after convergence, and B2GP-PLYP is a double hybrid. Each species has the spin that is lowest in ωB97M-V, unless all three other functionals put another lower. PBE0, and r²SCAN more so, tend to spread a hole or an extra electron too widely, which makes such ions too stable. An anion counts only if it holds its electron, in ωB97M-V and at its own structure, since the energy of one that doesn't depends on the basis.", "shared_terms": "Every method's value includes the same spin–orbit shift, from two-component X2C with Boettger's screening, in a split-valence basis, with 30% exact and 70% non-collinear Slater exchange, whose spin part is scaled where a transition metal's spin would otherwise change. In tests that scaling itself lowered a state by up to 0.14 eV (2% of an ionisation energy), and which states had it isn't recorded. The shift can also miss much of a degenerate level's lowering, which matters most in small radicals of heavy metals. Adiabatic values and thresholds are for 0 K, with the same unscaled zero-point energies. Vertical ones have none. An affinity is positive where the anion lies below the neutral.", "neutrals_whose_search_was_refined_in_PBE0-D3(BJ)_in_dft": ["Ge(vinyl)4", "Ge(vinyl)3", "C2H3"]}, "checks_against_measurements": ["On 58 measured vertical ionisation energies of main-group molecules (all closed-shell, and mostly halides, hydrides and organics), ωB97M-V is off by a mean of 0.14 eV (1.3%), which passes the limit of 3% that was set beforehand, as do its trends. It had no case like this one, so this counts as unchecked.", "On 34 measured adiabatic ionisation energies of main-group molecules (mostly small hydrides, halides and alkyls, and none of Ga, In, Sn or Zn), ωB97M-V is off by a mean of 0.16 eV (1.6%), which passes the limit of 3% that was set beforehand, as do its trends. It had no case like this one, so this counts as unchecked.", "On 16 measured thresholds of dissociative ionisation (of halomethanes, three hydrides and three carbonyls), ωB97M-V is off by a mean of 0.25 eV (2.1%), which passes the limit of 3% that was set beforehand, as do its trends. It had no case like this one, so this counts as unchecked.", "Vertical affinities and the other thresholds have no check of their own."], "check_of_the_search": "120 of these molecules, of up to 25 atoms, were drawn at random and calculated again from other starts, with twice the search. Of 63 main-group ones, 59 kept their ionisation energies and adiabatic affinity within 0.05 eV (about 0.5% of an ionisation energy), and in 1 a value changed by over 0.2 eV or only one search found the ion. Of 57 with a transition metal, 54 kept their ionisation energies and adiabatic affinity within 0.05 eV (about 0.5% of an ionisation energy), and in none a value changed by over 0.2 eV or only one search found the ion.", "check_in_a_second_code": "Psi4 1.11 repeated ωB97M-V's single points for 56 small molecules drawn at random, from its own first guess and with no search for the electronic state. Of 99 adiabatic ionisation energies and affinities, 88 agree within 0.02 eV (about 0.2% of an ionisation energy, or 1% of an affinity), and 9 differ by over 0.1 eV. In 8 of those Psi4's total energies are the higher, as they would be if it stopped in a higher state. The median difference is 0.3 meV. ", "ionisation": {"vertical_ionisation_energy": {"eV": {"ωB97M-V": 9.56, "PBE0-D3(BJ)": 9.11, "r²SCAN-D4": 8.84, "B2GP-PLYP-D3(BJ)": 9.47}, "agreement": "They agree on its sign, and span 0.72 eV (8% of ωB97M-V's).", "of_which_eV": {"spin–orbit": 0.0}}, "adiabatic_ionisation_energy": {"the_ion_is": "rearranged", "eV": {"ωB97M-V": 8.02, "PBE0-D3(BJ)": 7.71, "r²SCAN-D4": 7.68, "B2GP-PLYP-D3(BJ)": 8.01}, "agreement": "They agree on its sign, and span 0.34 eV (4% of ωB97M-V's).", "of_which_eV": {"zero-point": 0.0, "spin–orbit": 0.0}}, "the_ion's_relaxation_from_the_neutral's_structure_in_ωB97M-V_eV": -1.55, "the_orbital_that_is_emptied_in_ωB97M-V": {"percent_on": {"C 2p": 83, "H 1s": 7, "Ge 4p": 6}, "rms_radius_Å": 2.5, "without_that_electron_it_is_a": "doublet"}, "notes": ["Ge(vinyl)4⁺ has 1 new C–C contact at a bonding distance (1.51 Å).", "A spectrum is unlikely to show the adiabatic value, since that form is so unlike the neutral, and a barrier may lie between them.", "In the search's def2-SVP, the lowest form with the neutral's bonds is a doublet 0.7 eV higher, which may not be a minimum."]}, "attachment": {"notes": ["At the neutral's structure, Ge(vinyl)4⁻ isn't bound in these calculations, so no vertical affinity is given.", "No form of Ge(vinyl)4⁻ was found that holds its electron and lies less than 1 eV above Ge(vinyl)4, in ωB97X-D3(BJ) and without zero-point energy."]}, "breaking": {"a_threshold_is": "The least energy that an electron has to bring, for two parts at rest in their lowest forms. An ion can appear later than that, since no barrier or rate of breaking is calculated, and attachment happens only at the molecule's resonances, which aren't calculated either. A negative threshold means that the step gives out energy. To break a bond into neutrals or an ion pair, an electron usually has to excite the molecule first, which can take several eV more than the energy given. Only the breaks that are listed were calculated, and another, such as one within a ligand or the loss of H2 or HX, may need less.", "breaks": [{"parts": [{"species": "Ge(vinyl)3", "name": "trivinylgermanium", "spins": {"Ge(vinyl)3": "doublet", "Ge(vinyl)3⁺": "singlet", "Ge(vinyl)3⁻": "singlet"}, "in_ωB97M-V_eV": {"adiabatic ionisation energy": 6.07, "adiabatic electron affinity": 1.66}}, {"species": "C2H3", "name": "vinyl radical", "spins": {"C2H3": "doublet", "C2H3⁺": "singlet", "C2H3⁻": "singlet"}, "in_ωB97M-V_eV": {"adiabatic ionisation energy": 8.45, "adiabatic electron affinity": 0.7}}], "thresholds": [{"bond dissociation energy at 0 K": "Ge(vinyl)4 → Ge(vinyl)3 + C2H3", "eV": {"ωB97M-V": 3.66, "PBE0-D3(BJ)": 3.49, "r²SCAN-D4": 3.27, "B2GP-PLYP-D3(BJ)": 3.7}, "agreement": "They agree on its sign, and span 0.43 eV (12% of ωB97M-V's).", "of_which_eV": {"zero-point": -0.19, "spin–orbit": 0.0}}, {"dissociative ionisation": "e⁻ + Ge(vinyl)4 → Ge(vinyl)3⁺ + C2H3 + 2 e⁻", "eV": {"ωB97M-V": 9.74, "PBE0-D3(BJ)": 9.62, "r²SCAN-D4": 9.5, "B2GP-PLYP-D3(BJ)": 9.72}, "agreement": "They agree on its sign, and span 0.24 eV (2% of ωB97M-V's).", "of_which_eV": {"zero-point": -0.14, "spin–orbit": 0.0}, "dissociation_energy_of_Ge(vinyl)4⁺_into_these_in_ωB97M-V_eV": 1.72}, {"dissociative ionisation": "e⁻ + Ge(vinyl)4 → Ge(vinyl)3 + C2H3⁺ + 2 e⁻", "eV": {"ωB97M-V": 12.12, "PBE0-D3(BJ)": 12.19, "r²SCAN-D4": 12.02, "B2GP-PLYP-D3(BJ)": 12.27}, "agreement": "They agree on its sign, and span 0.25 eV (2% of ωB97M-V's).", "of_which_eV": {"zero-point": -0.24, "spin–orbit": 0.0}, "dissociation_energy_of_Ge(vinyl)4⁺_into_these_in_ωB97M-V_eV": 4.1}, {"dissociative attachment": "e⁻ + Ge(vinyl)4 → Ge(vinyl)3⁻ + C2H3", "eV": {"ωB97M-V": 2.0, "PBE0-D3(BJ)": 1.97, "r²SCAN-D4": 1.72, "B2GP-PLYP-D3(BJ)": 2.08}, "agreement": "They agree on its sign, and span 0.36 eV (18% of ωB97M-V's).", "of_which_eV": {"zero-point": -0.26, "spin–orbit": 0.0}}, {"dissociative attachment": "e⁻ + Ge(vinyl)4 → Ge(vinyl)3 + C2H3⁻", "eV": {"ωB97M-V": 2.96, "PBE0-D3(BJ)": 2.97, "r²SCAN-D4": 2.81, "B2GP-PLYP-D3(BJ)": 3.1}, "agreement": "They agree on its sign, and span 0.29 eV (10% of ωB97M-V's).", "of_which_eV": {"zero-point": -0.21, "spin–orbit": 0.0}}, {"ion pair": "e⁻ + Ge(vinyl)4 → Ge(vinyl)3⁺ + C2H3⁻ + e⁻", "eV": {"ωB97M-V": 9.04, "PBE0-D3(BJ)": 9.1, "r²SCAN-D4": 9.04, "B2GP-PLYP-D3(BJ)": 9.12}, "agreement": "They agree on its sign, and span 0.08 eV (1% of ωB97M-V's).", "of_which_eV": {"zero-point": -0.16, "spin–orbit": 0.0}}]}], "notes": ["In ωB97M-V the lowest dissociative ionisation here is e⁻ + Ge(vinyl)4 → Ge(vinyl)3⁺ + C2H3 + 2 e⁻, at 9.74 eV. It's the lowest in the other methods too.", "In ωB97M-V the lowest dissociative attachment here is e⁻ + Ge(vinyl)4 → Ge(vinyl)3⁻ + C2H3, at 2.00 eV. It's the lowest in the other methods too."]}, "structures": [{"species": "Ge(vinyl)4", "spin": "singlet", "in_ωB97X-D3(BJ)": {"parts": [{"part": "Ge", "count": 1, "Hirshfeld_charge_e": 0.41}, {"part": "vinyl", "count": 4, "distances_Å": {"Ge–C": 1.941}, "Hirshfeld_charge_e": -0.1}], "angles_degrees": {"C–Ge–C": [109, 110]}, "zero_point_energy_eV": 4.653, "atoms_Å": "Ge 0.000 0.000 0.000; C 0.324 -1.944 2.107; C -0.373 -1.610 1.017; H 0.119 -2.860 2.676; H 1.137 -1.310 2.482; H -1.176 -2.278 0.680; C 1.602 -1.674 -1.726; C 1.004 -0.486 -1.590; H 1.543 -2.436 -0.940; H 2.175 -1.941 -2.623; H 1.089 0.249 -2.401; C -1.832 2.200 -0.386; C -1.656 0.880 -0.501; H -1.044 2.853 0.010; H -2.765 2.695 -0.682; H -2.476 0.275 -0.908; C 2.359 1.434 0.842; C 1.063 1.211 1.080; H 2.879 0.946 0.009; H 2.960 2.108 1.465; H 0.586 1.717 1.929"}}, {"species": "Ge(vinyl)4⁺", "spin": "doublet", "⟨S²⟩_in_ωB97M-V": 0.76, "starts_relaxed": {"by the learned potential": 38, "by DFT": 4}, "in_ωB97X-D3(BJ)": {"parts": [{"part": "Ge", "count": 1, "Hirshfeld_charge_e": 0.54, "Hirshfeld_spin": 0.09}, {"part": "vinyl", "count": 1, "distances_Å": {"Ge–C": 1.893}, "Hirshfeld_charge_e": 0.09, "Hirshfeld_spin": 0.01}, {"part": "vinyl", "count": 1, "distances_Å": {"Ge–C": 1.971}, "Hirshfeld_charge_e": 0.06, "Hirshfeld_spin": 0.85}, {"part": "vinyl", "count": 1, "distances_Å": {"Ge–C": 2.254}, "Hirshfeld_charge_e": 0.24, "Hirshfeld_spin": 0.03}, {"part": "vinyl", "count": 1, "distances_Å": {"Ge–C": 1.903}, "Hirshfeld_charge_e": 0.09, "Hirshfeld_spin": 0.02}], "angles_degrees": {"C–Ge–C": [41, 104, 119, 120, 121]}, "zero_point_energy_eV": 4.655, "atoms_Å": "Ge 0.000 0.000 0.000; C -0.616 -1.676 2.166; C -0.805 -1.486 0.853; H -1.034 -2.549 2.681; H -0.038 -0.982 2.786; H -1.375 -2.203 0.255; C 0.168 -1.084 -2.766; C -0.028 0.129 -1.967; H 1.128 -1.275 -3.248; H -0.615 -1.844 -2.827; H 0.612 0.977 -2.247; C -1.755 1.672 -0.958; C -1.442 0.543 -1.644; H -2.781 1.858 -0.627; H -1.022 2.468 -0.791; H -2.225 -0.207 -1.815; C 1.933 2.006 0.483; C 0.898 1.340 1.011; H 2.279 1.843 -0.544; H 2.488 2.748 1.068; H 0.585 1.517 2.045"}}], "run_times": ["ωB97X-D3(BJ) relaxations of a neutral species, with its vibrations, and its single points in four functionals and with spin–orbit coupling, and its ions at that structure, its Hartree–Fock orbitals and its dipole in small fields, in PySCF, 2 runs (16 to 21 atoms): 692 to 1,011 s each on 8 vCPUs (AMD EPYC).", "search over the ions' shapes, conformers and spins, with the learned potential OrbMol-v2, 3 runs (5 to 21 atoms): 47 to 148 s each on 4 vCPUs (AMD EPYC).", "ωB97X-D3(BJ) relaxations of a cation, with its vibrations, and its single points in four functionals and with spin–orbit coupling, in PySCF, 2 runs (16 to 21 atoms): 786 to 1,663 s each on 8 vCPUs (AMD EPYC, Intel Xeon).", "ωB97X-D3(BJ) relaxations of an anion, in PySCF (21 atoms): 1,348 s on 8 vCPUs (AMD EPYC).", "ωB97X-D3(BJ) relaxations of an anion, with its vibrations, and its single points in four functionals and with spin–orbit coupling, in PySCF (16 atoms): 698 s on 8 vCPUs (AMD EPYC).", "ωB97X-D3(BJ) relaxations of a neutral species, with its vibrations, and its single points in four functionals and with spin–orbit coupling, and its ions at that structure, its Hartree–Fock orbitals and its dipole in small fields, in PySCF (5 atoms): 86 s on 4 vCPUs (AMD EPYC).", "ωB97X-D3(BJ) relaxations of a cation, with its vibrations, and its single points in four functionals and with spin–orbit coupling, in PySCF (5 atoms): 48 s on 4 vCPUs (AMD EPYC).", "ωB97X-D3(BJ) relaxations of an anion, with its vibrations, and its single points in four functionals and with spin–orbit coupling, in PySCF (5 atoms): 56 s on 4 vCPUs (AMD EPYC)."]}